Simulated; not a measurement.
{"formula": "Ni2RhPdSi2", "space_group": "P4mm", "property": "electric field gradients and quadrupole couplings", "method": {"name": "r²SCAN", "program": "our DFT code", "known_error": "In our tests on 74 crystals, 83 quadrupole couplings of various elements lay typically 10% from the measured ones, and within 25% four times in five, though small ones can be far off."}, "notes": ["The gradients are for atoms at rest. Vzz is the tensor's principal value of largest size. A coupling is the size of eQVzz/h, for the isotope's tabulated quadrupole moment Q (Stone, IAEA, INDC(NDS)-0833, 2021). A site's number counts its element's sites in the structure's order.", "The gradient at Pd is what is left of large parts that cancel. In our repeats of gradients over 0.3 × 10²¹ V/m² that passed our other checks, our DFT code's and VASP's sizes differed by over a quarter at 3 of 36 sites of Pd and 12 of 55 of Pt.", "The gradient at Ni is less sure than the known error says. In our repeats of gradients over 0.3 × 10²¹ V/m² that passed our other checks, our DFT code's and VASP's sizes differed by over a quarter at 17 of 48 sites of Ni and 12 of 44 of Ir, against 4% of all others."], "caution": "Some of these results are doubtful; see the notes after them.", "structure": {"cell": {"a": 3.48, "c": 6.075}, "sites": [["Ni", "2c", 0.5, 0, 0], ["Rh", "1a", 0, 0, 0.3625], ["Pd", "1b", 0.5, 0.5, 0.6381], ["Si", "1a", 0, 0, 0.7521], ["Si", "1b", 0.5, 0.5, 0.2473]], "relaxed_in": "r²SCAN", "starting_structure": "a calculated one from the Open Quantum Materials Database"}, "values": {"sites": {"Ni": {"Vzz_1e21_V_per_m2": 2.04, "asymmetry": 0.37, "Vzz_axis": "along c", "isotope": "61Ni", "quadrupole_coupling_size_MHz": 7.98, "highest_NQR_line_MHz": 4.08}, "Rh": {"Vzz_1e21_V_per_m2": -4.43, "asymmetry": 0.0}, "Pd": {"Vzz_1e21_V_per_m2": -5.45, "asymmetry": 0.0, "isotope": "105Pd", "quadrupole_coupling_size_MHz": 87.0, "highest_NQR_line_MHz": 26.1}, "Si1": {"Vzz_1e21_V_per_m2": -2.81, "asymmetry": 0.0}, "Si2": {"Vzz_1e21_V_per_m2": -1.3, "asymmetry": 0.0}}}, "ground_state": {"method": "r²SCAN", "program": "our DFT code", "energy_above_hull_meV_per_atom": 0, "magnetic_order": "none"}, "notes_on_the_results": {"notes": ["By Löwdin's projections, Ni's d orbitals hold 8.90 electrons, and dxy + dx²−y² − (dxz + dyz)/2 − dz² is 0.00, with z along the axis of Vzz. These counts move charge from anions to cations, so they compare only between sites with like neighbours, and to about 0.03 electron. A positive imbalance makes Vzz more positive, but uneven p orbitals, which aren't counted, often outweigh it.", "At Rh, Pd, Si1 and Si2, a coarser mesh of k-points may change the gradient by up to a quarter, or by 0.04 × 10²¹ V/m² where it is small."]}, "run_times": {"this_property": ["Our DFT code, r²SCAN single point with electric field gradients (6 atoms, 5,202 k-points): 16 s on 16 vCPUs (AMD EPYC).", "Our DFT code, r²SCAN single point with electric field gradients (6 atoms, 2,366 k-points): 28 s on 4 vCPUs (AMD EPYC).", "Our DFT code, r²SCAN single point (6 atoms, 1,152 k-points): 27 s on 4 vCPUs (AMD EPYC).", "Together these used 7.9 vCPU-minutes."]}}